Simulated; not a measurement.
{"defect": "Ge in place of Si", "place": "2.0 Å into the Si from interface 1, the (001) interface of Si₀.₇₅Ge₀.₂₅ under Si", "stack": "Si₀.₇₅Ge₀.₂₅ on Si(001)", "series": ["Ge on the Si site of Si in a stack of Si₀.₇₅Ge₀.₂₅ on Si(001), by its depth at interface 1, the (001) interface of Si₀.₇₅Ge₀.₂₅ under Si"], "model": "The clean cell has 240 atoms and is 12.2 × 12.2 Å in the plane. It repeats 17 Å of Si₀.₇₅Ge₀.₂₅ and 16 Å of Si, with no vacuum. The cell is a coherent (001) superlattice of 17 Å of Si₀.₇₅Ge₀.₂₅ and 16 Å of Si, with Si's r²SCAN lattice constant in the plane (a = 5.444 Å). The Si₀.₇₅Ge₀.₂₅ is compressed by 0.9%. The alloy is quasi-random, with nearly its mean composition in each plane, and its band edges are those of a small cell that was chosen to match larger random ones'. It was built from the ideal lattices, and r²SCAN relaxed its atoms and, with the alloy ordered, its period.", "method": "Plane-wave PAW DFT in our DFT code, with waves that fade out about a cutoff of 510 eV and end at 561, the one k-point (¼, ¼, ¼) and 0.01 eV of Gaussian smearing. The meta-GGA r²SCAN and the screened hybrid HSE06 each relaxed all the atoms, at a fixed lattice. The learned potential PET-MAD, which knows no charge, relaxed 46 starts near this site and proposed 6 forms. Rough neutral single points, and then the relaxed states' orbitals, suggested which charges could be stable with the Fermi level between about -0.3 and 1.1 eV on HSE06's scale below. No charge past ±4 was tried, nor past ±2 in a cell that differs from the clean one only by an O atom or an added H. r²SCAN relaxed the likeliest forms, and some that were built by rule, with the charge +2, +1 or 0. In each charge that it held, it also relaxed any new form among the lowest two that another learned potential found from those forms and 32 or more distortions. That search had two rounds, whose starts and forms are counted together, repeats included. The second had more and other distortions, and handed up to twice as many forms to r²SCAN. HSE06 relaxed the lowest of them and further starts, with the charge 0. Each charge's lowest state was then solved again, in every functional, with a free spin and a search for lower electronic states. A charge counts only if it stays at the defect. Its periodic images are removed by this study's own solution of Komsa and Pasquarello's model, with a Gaussian charge and a fitted dipole between layers of calculated permittivity, lined up at the far atoms. As a check, HSE06 relaxed each state again in a cell of twice the area, without that search. A layer's band edges are calculated apart, in the same functional on a k-mesh, and lined up by the potential at its inner atoms. They are the bulk material's, and lack a thin layer's confinement, though a monolayer's are those of the lone sheet. A crystal's have r²SCAN's shift from spin–orbit coupling, which nothing else has, and a glass's lie in the tails of its bands. No energy has vibrations or temperature.", "known_errors": "Against 10 measured levels of dangling bonds at Si and SiC under SiO₂, HSE06 was 0.58 eV off on average (28% of the gap). That failed our check, as it did no better between like cases than predicting no change. On Si its +1/0 levels were on average 0.31 eV too low (28%), and its 0/−1 levels 0.13 eV too high (12%). On SiC those of a C adatom over a second-layer C, which may not be the measured centre, were 2.01 eV too high (62%). Against 46 measured levels of main-group defects in bulk crystals, placed in the middle of such stacks' channels, HSE06 gave a value for 43, and was 0.13 eV off on average (7% of the gap). That missed our marks, but beat predicting no change between like cases. Against 24 measured levels of transition metals placed likewise, HSE06 was 0.18 eV off on average (13% of the gap). That passed our check. Against 7 measured valence offsets of heterojunctions, HSE06 was 0.12 eV off on average (23% of their size). That missed our marks, but beat predicting no change between like cases. HSE06's isotropic hyperfine couplings were a median of 22% from 9 measured ones. That missed our marks, but beat predicting no change between like cases. This stack's HSE06 barrier for holes from Si₀.₇₅Ge₀.₂₅ into Si, as a mean over its interfaces, is 0.04 eV (21%) over the median of 4 laboratories' measurements. A 4×4 k-mesh moved r²SCAN's formation energies of seven defects by up to 0.03 eV (about 1%) in a stack on Si that is 12 Å wide, and a Si vacancy's by 0.18 eV (about 5%) in one of 11 Å. The search for forms had one round unless the method says two, and it can miss a lower one, above all in a glass. After one round, a harder search put some charge over 0.1 eV lower in r²SCAN in 18 of 70 random defects, by 0.55 eV on average (19% of those formation energies) and up to 1.3. After two, a third round did so in 8 of 50 others, by 0.47 eV on average (23% of those formation energies) and up to 1.0. A state with fewer than two unpaired electrons had our DFT code's light search for lower electronic states, and its standard one lowered none of 180 such states. In 139 defects, VASP's r²SCAN levels on the same structures differed by 0.02 eV on average (0.8% of the first layer's HSE06 gap).", "notes": ["Other charges were tried only in r²SCAN, which gave none that HSE06 took up. This cell can't show a shallow level."], "conventions": "Edges, levels and orbitals count from each functional's own valence edge of Si₀.₇₅Ge₀.₂₅, where that layer comes nearest to the defect. A formation energy has the Fermi level there, and exchanges atoms with Ge and Si. A solid element has its r²SCAN structure, a dense k-mesh, and no spin unless it's Cr, Mn, Fe, Co or Ni. Atoms keep their numbers in the clean stack. The near atoms' places count from the defect's centre, with z across the layers. Each is at its periodic image nearest that, so a bond may cross the cell's edge. An IAO charge is an atom's charge in our DFT code's intrinsic atomic orbitals.", "the_site_in_the_clean_stack_in_HSE06": {"atoms": [{"atom": "Si140", "bonds_angstrom": ["Si 2.354", "Si 2.355", "Si 2.359", "Si 2.362"], "bond_angles_degrees": [108.4, 109.5, 109.5, 109.5, 109.8, 110.1], "iao_charge": 0.0}]}, "band_edges_eV": {"HSE06": {"Si₀.₇₅Ge₀.₂₅": {"valence": 0.0, "conduction": 0.91}, "Si": {"valence": -0.26, "conduction": 0.86}}, "HISS": {"Si₀.₇₅Ge₀.₂₅": {"valence": 0.0, "conduction": 1.17}, "Si": {"valence": -0.28, "conduction": 1.12}}, "TASK": {"Si₀.₇₅Ge₀.₂₅": {"valence": 0.0, "conduction": 0.83}, "Si": {"valence": -0.25, "conduction": 0.75}}, "r²SCAN": {"Si₀.₇₅Ge₀.₂₅": {"valence": 0.0, "conduction": 0.57}, "Si": {"valence": -0.24, "conduction": 0.52}}, "G₀W₀ from HSE06, in the bulk crystal, on HSE06's scale, with no like correction to the defect's levels": {"known_error": "G₀W₀'s edges aren't shown to be better than the hybrids'. It has no vertex terms or vibrations, its gap of Si is 1.41 eV, or 26% over the 1.12 measured at room temperature, and a start from r²SCAN made seven crystals' gaps 6 to 15% narrower.", "Si₀.₇₅Ge₀.₂₅": {"valence": -0.55, "conduction": 0.62}, "Si": {"valence": -0.81, "conduction": 0.6}}}, "lowest held charges as the Fermi level rises through the gap of Si₀.₇₅Ge₀.₂₅": {"HSE06": ["0"], "HISS": ["0"], "TASK": ["0"], "r²SCAN": ["0"]}, "charge_states": [{"charge": "0", "formation_energy_eV": {"HSE06": 0.04, "HISS": 0.01, "r²SCAN": 0.03}, "in_HSE06": {"net_spin_moment_mu_B": 0, "atoms": [{"atom": "Ge241", "bonds_angstrom": {"Si130": 2.392, "Si150": 2.392, "Si145": 2.397, "Si125": 2.4}, "bond_angles_degrees": [108.5, 109.4, 109.5, 109.5, 109.8, 110.2], "iao_charge": -0.09}], "new_bonds_angstrom": {"Si125–Ge241": 2.4, "Si130–Ge241": 2.39, "Si145–Ge241": 2.4, "Si150–Ge241": 2.39}, "largest_move_of_a_host_atom_angstrom": {"within 5 Å": 0.04, "beyond": 0.01}, "included_correction_for_periodic_images_eV": 0.0, "near_atoms_angstrom": {"Ge241": [0.0, 0.0, 0.0], "Si130": [0.65, -1.86, -1.36], "Si150": [1.85, 0.61, 1.39], "Si145": [-1.86, -0.63, 1.38], "Si125": [-0.63, 1.86, -1.39], "Si133": [3.65, 1.2, 0.0], "Si131": [-1.22, 3.65, 0.01], "Si116": [1.21, 2.41, -2.75], "Si156": [1.22, 2.43, 2.73], "Si155": [-2.45, 1.21, 2.73], "Si152": [2.44, -1.23, 2.73], "Ge120": [-1.21, -2.47, -2.72], "Si135": [-3.67, -1.23, 0.0], "Si160": [-1.23, -2.45, 2.73], "Si132": [1.22, -3.67, 0.02], "Si115": [-2.46, 1.24, -2.72], "Si112": [2.44, -1.24, -2.74]}}, "change of HSE06's formation energy in a cell of twice the area, eV": 0.0}], "charges_tried_and_not_held": {"r²SCAN": {"+2": "a hole lay in the stack's own filled states, wholly or in part", "+1": "a hole lay in the stack's own filled states, wholly or in part"}}, "agreement_of_the_functionals": {"formation_energies_of_one_sign": "1 of 1"}, "run_times": ["r²SCAN relaxation in our DFT code, 7 runs (240 atoms): 38 to 248 s each on 16 vCPUs (AMD EPYC, AMD EPYC 9755, Intel Xeon, Intel Xeon 6975P-C).", "search of the defect's forms with the learned potential PET-MAD, 2 runs (240 atoms): 126 to 199 s each on 16 vCPUs (AMD EPYC, Intel Xeon).", "r²SCAN single point with a search for lower states in our DFT code, 2 runs (240 atoms): 121 to 364 s each on 16 vCPUs (AMD EPYC, Intel Xeon).", "r²SCAN rough single points on the proposed forms in our DFT code, 2 runs (240 atoms): 114 to 132 s each on 16 vCPUs (AMD EPYC, AMD EPYC 9755).", "relaxations with a learned potential, and not DFT, 2 runs (240 atoms): 5 to 6 s each on one shared H100.", "HSE06 relaxation in our DFT code, 2 runs (240 to 480 atoms): 15 to 34 s each on one H200.", "HSE06 single point with a search for lower states in our DFT code (240 atoms): 36 s on one H200.", "HSE06 relaxation in our DFT code (240 atoms): 488 s on 16 vCPUs (Intel Xeon).", "HSE06 single point with a search for lower states in our DFT code (240 atoms): 983 s on 32 vCPUs (AMD EPYC 9755).", "HISS single point with a search for lower states in our DFT code (240 atoms): 1,228 s on 32 vCPUs (Intel Xeon).", "HISS single point with a search for lower states in our DFT code (240 atoms): 59 s on one H200.", "TASK single point with a search for lower states in our DFT code, 2 runs (240 atoms): 127 to 140 s each on 16 vCPUs (AMD EPYC).", "HSE06 relaxation in our DFT code (480 atoms): 31 s on one H100."]}